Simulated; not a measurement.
{"formula": "NaCuPO4", "space_group": "P2_12_12_1", "property": "lattice thermal conductivity", "of": {"temperature_K": 300}, "method": {"name": "the phonons' Boltzmann equation with three-phonon, four-phonon and isotope scattering but none by spins, and wave-like tunnelling between branches, on forces from r²SCAN", "program": "The DFT code, phono3py 4.13 and FourPhonon 1.3, with our own scripts for the force constants", "known_error": "In our test of r²SCAN near 300 K on 7 crystals with such strongly damped phonons, it was typically a factor of 1.4 from the measured value, and mostly too low. None of those was a metal or a magnet, or held hydrogen."}, "notes": ["The crystal is taken as perfectly ordered, and any mixing of its elements on one kind of site, as in a solid solution, would usually lower the conductivity, and greatly if their masses differ widely.", "The conductivity is a mean over directions, for the perfect lattice as it is at 0 K, whether or not that survives to this temperature.", "The force constants were fitted to the forces in 70 randomly displaced supercells, with Born charges found by perturbation theory with PBEsol+U, on the crystal as relaxed in that, with a U of 7 eV on Cu.", "The forces are those of the antiferromagnetic state that was calculated, at 0 K. Heat that the spins carry is left out, and so is their scattering of phonons. That scattering would lower the lattice's part, above all where the spins are disordered. In our test at 300 K, MnF₂, MnO and MnTe, and NiO and Fe₂O₃ with a U, came out at 0.7 to 1.4 times their measured conductivities, but Cr₂O₃ at 3.4 times.", "The strongest bonds set the cubic forces' share, which says little of a loosely held atom.", "The carriers' medians are weighted by the heat that each mode carries, and that of the free path needn't be the product of the other two. These medians follow whichever modes still carry the heat, so more scattering can raise them.", "Branches are counted from the lowest at each wavevector.", "The phonons' mesh has 225 wavevectors, and a listed mode's share of the heat is that of all its equivalent wavevectors together. The modes nearest Γ also stand for the longer waves that the mesh misses, so their shares, and those of the lowest frequencies, depend on the mesh.", "Tunnelling between branches is in the conductivity, and is left out of the shares of the heat and of the medians.", "An element's sites are numbered in the order in which the structure lists them.", "The heat capacity and the diffusivity too are the vibrations' alone.", "Wavevectors q are in the reciprocal axes of the conventional cell.", "The remaining notes are on the crystal's structure and ground state.", "A real form can lie above another if it is made at high pressure or temperature. DFT can also misrank two forms, as r²SCAN puts rutile above anatase, and hcp Co above bcc.", "r²SCAN can choose the wrong magnetic order, or give one to a crystal that really has none."], "caution": "Some of these results are doubtful; see the notes after them.", "values": {"conductivity_W_per_m_K": 1.6, "conductivity_by_axis_W_per_m_K": {"a": 1.9, "b": 1.2, "c": 1.8}, "isotopically_pure_conductivity_W_per_m_K": 1.7, "conductivity_in_100_nm_grains_W_per_m_K": 1.5, "conductivity_by_axis_within_one_100_nm_grain_W_per_m_K": {"a": 1.7, "b": 1.1, "c": 1.6}, "frequency_below_which_heat_is_carried_in_100_nm_grains_cm-1": {"50%": 60, "90%": 195}, "percent_of_heat_by_the_lowest_three_branches_in_100_nm_grains": 62, "lattice_thermal_diffusivity_mm2_per_s": 0.67, "isochoric_heat_capacity_MJ_per_m3_K": 2.46, "heat_carriers": {"median_free_path_nm": 11, "median_speed_km_per_s": 2.6, "median_lifetime_ps": 3.4, "percent_of_heat_capacity_that_carries_half_the_heat": 0.64}, "frequency_below_which_heat_is_carried_cm-1": {"50%": 56, "90%": 178}, "percent_of_heat_by_frequency_cm-1": {"0 to 50": 44, "50 to 100": 35, "100 to 150": 9, "150 to 200": 4, "200 to 250": 2, "250 to 300": 2, "over 300": 5}, "percent_of_heat_by_branch": {"1": 22, "2": 26, "3": 19, "4": 7, "5": 4, "6": 2, "7 to 84": 20}, "modes_that_carry_the_most_heat": [{"branch": 3, "at": "q = (1/9, 0, 0)", "equivalent_wavevectors": 2, "frequency_cm-1": 46, "speed_km_per_s": 5.7, "lifetime_ps": 9.1, "percent_of_heat": 4.8}, {"branch": 2, "at": "q = (1/9, 0, 1/5)", "equivalent_wavevectors": 4, "frequency_cm-1": 37, "speed_km_per_s": 3.2, "lifetime_ps": 13, "percent_of_heat": 3.9}, {"branch": 2, "at": "q = (0, 0, 1/5)", "equivalent_wavevectors": 2, "frequency_cm-1": 24, "speed_km_per_s": 3.3, "lifetime_ps": 23, "percent_of_heat": 3.5}, {"branch": 2, "at": "q = (1/9, 0, 0)", "equivalent_wavevectors": 2, "frequency_cm-1": 26, "speed_km_per_s": 3.3, "lifetime_ps": 19, "percent_of_heat": 3.4}, {"branch": 2, "at": "q = (1/9, 1/5, 1/5)", "equivalent_wavevectors": 8, "frequency_cm-1": 47, "speed_km_per_s": 3.1, "lifetime_ps": 6.1, "percent_of_heat": 3.2}, {"branch": 3, "at": "q = (1/9, 1/5, 0)", "equivalent_wavevectors": 4, "frequency_cm-1": 59, "speed_km_per_s": 4.8, "lifetime_ps": 3.4, "percent_of_heat": 2.4}, {"branch": 1, "at": "q = (1/9, 1/5, 1/5)", "equivalent_wavevectors": 8, "frequency_cm-1": 36, "speed_km_per_s": 2.5, "lifetime_ps": 6.7, "percent_of_heat": 2.4}, {"branch": 3, "at": "q = (0, 1/5, 1/5)", "equivalent_wavevectors": 4, "frequency_cm-1": 56, "speed_km_per_s": 4.6, "lifetime_ps": 3.4, "percent_of_heat": 2.3}], "heat_capacity_weighted_anharmonic_linewidth_percent_of_frequency": 4.2, "cubic_forces_at_classical_thermal_displacements_percent_of_harmonic": 15, "four_phonon_percent_of_heat_carrying_phonons_scattering": 14, "tunnelling_percent_of_conductivity": 28}, "structure": {"cell": {"a": 4.777, "b": 7.174, "c": 9.702}, "sites": [["Na", "4a", 0.0177, 0.2302, 0.1869], ["Cu", "4a", -0.0048, 0.0646, 0.5451], ["P", "4a", 0.0694, 0.9762, 0.8675], ["O", "4a", 0.1684, 0.037, 0.7234], ["O", "4a", 0.202, 0.7809, 0.8949], ["O", "4a", 0.2131, 0.1077, 0.9728], ["O", "4a", 0.2496, 0.5215, 0.1212]], "relaxed_in": "r²SCAN", "starting_structure": "a calculated one from the Materials Project"}, "ground_state": {"method": "r²SCAN", "program": "dft", "energy_above_hull_meV_per_atom": 6, "magnetic_order": "antiferromagnetic"}, "notes_on_the_results": {"notes": ["The conductivity would be 13% higher without four-phonon scattering, and unchanged in the relaxation-time approximation.", "Our own correction for the longest sound waves, which phono3py's mesh samples poorly, gives 13% of the conductivity.", "The grains' walls are taken to scatter every phonon. The conductivity in grains includes 0.46 W/(m K) of tunnelling, which was calculated again with the walls' scattering added to the modes' widths. The values by axis within one grain include tunnelling.", "Tunnelling isn't calculated again for the mean values without four-phonon scattering and with one isotope of each element, but is held at 0.46 W/(m K).", "By the fitted force constants, the lowest optical mode at Γ is 61 cm⁻¹, with 49% of its kinetic energy on O (18% on O1 and 13% on O4), 32% on Cu and 14% on P; and the lowest mode of the waves that double the cell, at q = (0, 0, 1/2), is 46 cm⁻¹, with 37% of its kinetic energy on Cu, 36% on O (10% on O1), 16% on P and 12% on Na. A mode can be low because its atoms are heavy, so these shares needn't show which atom is held most loosely.", "At 300 K its phonons are strongly damped. Heat then also shifts their frequencies, which is left out, and can change the value by a third or more.", "A separate calculation of its harmonic spectrum, by frozen waves, found no imaginary mode at its own wavevectors.", "The remaining notes are on the crystal's structure and ground state.", "The crystal lies 6 meV per atom above another structure of this formula, a measured one (COD 2001497) in space group P2_1/c.", "Without a U, the gap in r²SCAN of a compound with moments on an open d shell can be several times too narrow."]}, "run_times": {"this_property": ["Drawing of randomly displaced supercells: 3 s on 4 vCPUs (AMD EPYC).", "r²SCAN single point, 74 runs (spin-polarised): from 20 s (84 atoms, 8 k-points) to 3.1 min (140 atoms, 12 k-points) on 16 vCPUs, summing to 72 min.", "PBEsol+U single point, 2 runs (28 atoms, 36 k-points, spin-polarised): 32 to 38 s each on 4 vCPUs (Intel Xeon).", "PBEsol+U single point (28 atoms, 108 k-points, spin-polarised): 37 s on 16 vCPUs (Intel Xeon).", "PBEsol+U search for the lowest filling of the orbitals (28 atoms, 12 k-points, spin-polarised, light settings): 45 s on 4 vCPUs (Intel Xeon).", "PBEsol+U relaxation (28 atoms, 36 k-points, spin-polarised, 7 steps): 45 s on 16 vCPUs (Intel Xeon).", "PBEsol+U single point with band energies, 2 runs (28 atoms, 108 k-points, spin-polarised): 24 s (bands at 19 k-points) and 77 s (bands at 75 k-points) on 16 vCPUs.", "PBEsol+U DFPT permittivity and Born charges with their ground state (28 atoms, 54 k-points, further k-points of its own for the field's response, spin-polarised): 1.9 min on 16 vCPUs (AMD EPYC).", "phono3py and FourPhonon, phonon Boltzmann transport with three-phonon scattering and randomly sampled four-phonon processes, after a fit of force constants to given forces (28 atoms, 225 three-phonon q-points): 7.2 min on 16 vCPUs (AMD EPYC).", "Together these used 22 vCPU-hours."]}}